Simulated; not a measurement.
{"material": "amorphous Al₅₄Si₄₆ oxide", "family": "silicate glasses and oxynitrides", "design": {"base": "Si", "second": "Al", "second_percent": 54, "third": null, "third_percent": 0, "fourth": null, "fourth_percent": 0, "nitrogen": 0}, "nominal_atomic_percent": {"Al": 19.78, "O": 63.37, "Si": 16.85}, "method": "One cell of this glass, which learned potentials quenched from the melt and DFT then relaxed. One cell's values scatter about the glass's. Springs kept the hot anions from pairing. So fast a quench leaves more disorder than a real glass has, and the composition may really crystallise or unmix. VASP then calculated the cells in r²SCAN+rVV10 at one k-point, without spin. A cell counts as relaxed if no force is over 0.15 eV/Å. A learned potential proposes how the ions follow a strain or a field, and directions in which it slides are pinned. That can leave one cell's modulus a fifth too high. The moduli are Voigt's averages, an upper bound. Neighbours are counted within 1.32 times the cation's usual distance to its three nearest anions, and their means are over the cations. The mean bond length averages each kind of bond's median. The formation energy is from the elements' crystals and molecules, whose runs had their own cutoff and k-meshes, with no correction. The electrons' responses are plain r²SCAN's. The spectrum is of independent electrons on a finer mesh, with the empty bands raised by HSE06's shift. Tauc's line is fitted where α is 30,000 to 200,000 per cm, and no gap is given where it ends well below the cells' lowest transitions. The index is at 633 nm, from ε∞ in a finite field, with that spectrum's dispersion.", "check_against_measurements": {"summary": "Against measurements on dense films and bulk glasses of oxides and oxynitrides, this method's mean error, and its root-mean-square error in a change, were: density 1% low and 5% (45 cases); Young's modulus 18% low and 21% (29 cases); index 1% high and 3% (34 cases); dielectric constant κ 3% low and 37% (76 cases); Tauc gap 13% low and 23% (31 cases, and 1 with no value). Over amorphous materials of all sorts, they were 1% high and 2% for 50 bond lengths, and 1% high and 13% for 53 coordination numbers. No formation energy or thermal conductivity was compared.", "properties": {"density": {"bar": "met", "least_change_taken_as_resolved": "12%"}, "Young's modulus": {"bar": "missed, with an error in a change of 21% (23% among films), against a bar of 11% and 64% for predicting no change", "least_change_taken_as_resolved": "26%"}, "refractive index": {"bar": "missed, with an error in a change of 4.1% among films, against a bar of 3.5% and 19% for predicting no change", "least_change_taken_as_resolved": "7%"}, "dielectric constant κ": {"bar": "missed, with an error in a change of 37% (45% among films), against a bar of 15% and 90% for predicting no change", "least_change_taken_as_resolved": "57%"}, "Tauc gap": {"bar": "missed, with an error in a change of 23%, against a bar of 9% and 39% for predicting no change", "least_change_taken_as_resolved": "26%"}, "mean bond length": {"bar": "missed, with an error in a change of 2.7% among films, against a bar of 2% and 22% for predicting no change", "least_change_taken_as_resolved": "4%"}, "mean coordination number": {"bar": "missed, with an error in a change of 13% (15% among films), against a bar of 10% and 69% for predicting no change", "least_change_taken_as_resolved": "17%"}}}, "atoms_in_the_cell": {"Al": 20, "O": 64, "Si": 17}, "density_g_per_cm3": 2.563, "mean_coordination": 4.162, "mean_bond_length_angstrom": 1.713, "formation_energy_ev_per_atom": -3.052, "failures": ["It gave no elastic constants. They came out unstable, which this method's noise can cause."], "structure_from_the_learned_potential": {"cubic_cell_side_angstrom": 10.977, "positions_angstrom": {"Al": [[7.246, 4.328, 2.967], [8.547, 7.594, 3.183], [9.523, 0.894, 6.2], [0.357, 9.462, 6.388], [3.219, 0.876, 2.709], [8.119, 1.689, 8.598], [8.692, 0.69, 0.503], [0.635, 6.04, 6.394], [3.605, 8.717, 3.812], [2.43, 6.042, 3.382], [6.353, 0.636, 6.442], [10.113, 3.174, 7.386], [1.414, 2.389, 9.865], [1.137, 10.325, 2.496], [1.37, 4.993, 8.867], [10.029, 3.605, 4.637], [7.125, 2.085, 4.372], [8.813, 9.09, 7.038], [7.162, 3.459, 10.834], [8.883, 5.736, 1.412]], "O": [[4.554, 0.998, 1.672], [3.676, 9.819, 8.053], [2.959, 3.227, 9.519], [8.261, 2.049, 10.317], [10.19, 7.213, 3.622], [7.816, 4.325, 1.231], [8.296, 3.472, 4.223], [5.478, 2.978, 10.79], [8.242, 3.345, 7.749], [6.12, 7.796, 7.927], [7.931, 1.155, 5.616], [1.616, 10.568, 6.587], [1.829, 7.701, 3.325], [7.096, 0.529, 1.095], [0.897, 3.111, 0.629], [8.739, 7.565, 1.351], [5.758, 4.891, 3.661], [1.255, 8.863, 9.513], [8.139, 5.898, 3.046], [9.698, 1.359, 7.904], [5.238, 9.127, 3.414], [10.494, 5.315, 1.1], [3.162, 3.081, 6.239], [9.936, 7.65, 10.128], [9.946, 1.381, 1.513], [2.816, 10.163, 3.026], [5.696, 2.182, 5.509], [6.52, 2.599, 2.726], [6.865, 5.425, 7.054], [6.475, 0.402, 3.591], [0.392, 6.483, 8.245], [3.178, 10.191, 10.603], [6.414, 9.992, 5.754], [1.909, 5.313, 4.941], [5.428, 3.521, 8.268], [7.313, 4.736, 9.651], [4.38, 5.348, 5.822], [7.889, 9.692, 8.326], [1.14, 0.688, 9.98], [6.139, 7.108, 5.253], [7.856, 9.046, 3.71], [3.469, 1.951, 3.999], [1.595, 5.437, 10.483], [2.143, 5.252, 7.307], [0.872, 9.783, 0.911], [1.429, 1.151, 2.323], [4.085, 0.538, 6.215], [5.609, 9.807, 9.711], [10.925, 3.276, 3.16], [0.624, 7.769, 5.694], [7.371, 8.063, 10.271], [9.096, 10.022, 0.082], [10.444, 8.806, 7.792], [4.308, 1.151, 9.221], [3.372, 8.964, 5.528], [0.41, 3.467, 8.701], [9.762, 10.171, 5.972], [8.353, 7.544, 6.472], [0.264, 9.677, 3.865], [6.672, 1.016, 8.052], [4.006, 6.804, 3.688], [10.449, 4.71, 6.129], [10.434, 2.309, 5.764], [2.043, 5.075, 2.058]], "Si": [[4.566, 2.736, 9.478], [8.78, 8.47, 10.951], [1.011, 4.845, 0.866], [6.862, 7.001, 6.713], [6.701, 8.858, 9.028], [0.22, 2.245, 1.965], [6.903, 4.292, 8.175], [1.56, 10.16, 10.49], [0.056, 7.918, 9.013], [4.068, 1.984, 5.448], [3.183, 10.159, 6.566], [0.431, 8.091, 4.042], [6.489, 9.767, 4.144], [4.219, 10.535, 9.408], [5.166, 6.029, 4.564], [6.071, 1.129, 2.109], [2.978, 4.659, 6.053]]}}, "structure_relaxed_by_dft": {"cubic_cell_side_angstrom": 10.975, "positions_angstrom": {"Al": [[7.244, 4.325, 2.971], [8.553, 7.59, 3.177], [9.524, 0.897, 6.198], [0.358, 9.467, 6.356], [3.219, 0.876, 2.71], [8.119, 1.689, 8.594], [8.7, 0.692, 0.494], [0.635, 6.043, 6.396], [3.606, 8.711, 3.804], [2.442, 6.038, 3.372], [6.346, 0.631, 6.446], [10.115, 3.179, 7.377], [1.398, 2.39, 9.857], [1.136, 10.329, 2.511], [1.37, 4.997, 8.863], [10.034, 3.613, 4.636], [7.128, 2.09, 4.383], [8.825, 9.091, 7.047], [7.163, 3.453, 10.832], [8.877, 5.726, 1.412]], "O": [[4.559, 0.99, 1.677], [3.659, 9.812, 8.059], [2.949, 3.225, 9.519], [8.267, 2.055, 10.313], [10.197, 7.211, 3.61], [7.809, 4.317, 1.236], [8.302, 3.468, 4.218], [5.481, 2.965, 10.778], [8.243, 3.348, 7.749], [6.115, 7.801, 7.925], [7.928, 1.154, 5.626], [1.62, 10.573, 6.568], [1.84, 7.701, 3.316], [7.11, 0.549, 1.099], [0.894, 3.11, 0.62], [8.744, 7.558, 1.349], [5.761, 4.888, 3.669], [1.253, 8.858, 9.527], [8.134, 5.897, 3.046], [9.697, 1.362, 7.9], [5.236, 9.133, 3.406], [10.485, 5.306, 1.098], [3.161, 3.075, 6.25], [9.916, 7.647, 10.1], [9.948, 1.38, 1.508], [2.814, 10.163, 3.033], [5.699, 2.186, 5.514], [6.511, 2.602, 2.74], [6.864, 5.429, 7.054], [6.486, 0.404, 3.595], [0.4, 6.487, 8.238], [3.171, 10.193, 10.615], [6.409, 9.987, 5.756], [1.908, 5.312, 4.932], [5.42, 3.52, 8.258], [7.305, 4.734, 9.652], [4.375, 5.347, 5.824], [7.897, 9.688, 8.335], [1.125, 0.687, 9.979], [6.134, 7.115, 5.256], [7.859, 9.04, 3.708], [3.471, 1.94, 4.008], [1.588, 5.446, 10.477], [2.138, 5.242, 7.303], [0.865, 9.781, 0.93], [1.431, 1.154, 2.327], [4.103, 0.532, 6.224], [5.601, 9.808, 9.712], [10.926, 3.278, 3.157], [0.629, 7.763, 5.688], [7.358, 8.059, 10.278], [9.092, 10.018, 0.077], [10.459, 8.81, 7.776], [4.29, 1.149, 9.206], [3.377, 8.961, 5.523], [0.404, 3.47, 8.695], [9.752, 10.174, 5.971], [8.357, 7.55, 6.475], [0.279, 9.675, 3.893], [6.668, 1.017, 8.058], [4.011, 6.807, 3.689], [10.443, 4.713, 6.126], [10.433, 2.309, 5.753], [2.039, 5.065, 2.058]], "Si": [[4.556, 2.734, 9.47], [8.776, 8.463, 10.946], [1.01, 4.846, 0.86], [6.863, 7.005, 6.713], [6.696, 8.86, 9.033], [0.226, 2.249, 1.959], [6.9, 4.291, 8.171], [1.548, 10.16, 10.501], [0.059, 7.92, 9.004], [4.072, 1.982, 5.458], [3.188, 10.156, 6.563], [0.443, 8.08, 4.038], [6.491, 9.765, 4.145], [4.206, 10.532, 9.413], [5.166, 6.03, 4.568], [6.075, 1.131, 2.117], [2.973, 4.655, 6.05]]}}, "run_times": ["melt and quench on the learned potential PET-MAD-S 1.6 (with VASP's single points, to correct its pressure), 6 runs (101 atoms): 6,151 to 7,546 s each on 4 vCPUs (AMD EPYC).", "r²SCAN+rVV10 relaxation in VASP, 6 runs (101 atoms): 190 to 392 s each on 16 vCPUs (AMD EPYC, Intel Xeon).", "r²SCAN response to a field in VASP, 4 runs (101 atoms): 513 to 1,297 s each on 16 vCPUs (AMD EPYC, Intel Xeon).", "r²SCAN+rVV10 force constants in VASP, 4 runs (101 atoms): 355 to 658 s each on 16 vCPUs (AMD EPYC).", "r²SCAN+rVV10 elastic constants in VASP, 5 runs (101 atoms): 469 to 1,072 s each on 16 vCPUs (AMD EPYC, Intel Xeon).", "HSE06 levels in VASP, 4 runs (101 atoms): 97 to 176 s each on 16 vCPUs (AMD EPYC, Intel Xeon).", "r²SCAN optical spectrum in VASP, 4 runs (101 atoms): 340 to 566 s each on 16 vCPUs (AMD EPYC).", "r²SCAN+rVV10 elastic constants in VASP, with no result: 901 s on 16 vCPUs (AMD EPYC)."]}